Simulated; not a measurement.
{"material": "amorphous InGaZnO₄", "defect": "Re in place of In", "method": "These results are calculated by density functional theory, in the hybrid HSE06 unless a key names another functional. The film is modelled by 6 periodic cells, with no surface, which were chosen from 8 for a low energy and a wide gap. First the learned potential PET-MAD-S 1.6 quenched them from the melt at about 60 K/ps, with springs to keep hot anions from pairing. r²SCAN then aged each by keeping whichever of over 100 local disturbances lowered it, and r²SCAN+rVV10 relaxed it to zero stress. Plain r²SCAN then relaxed its atoms once more. Each site is a random In atom of a cell. The film only relaxes about the defect, and isn't melted or annealed with it, so an impurity that was there during growth may be bonded otherwise. Our plane-wave PAW DFT code relaxed each charge at fixed volume and spin, first in r²SCAN (500 eV) from distorted starts and from the neighbouring charges' structures, and then in HSE06 (450 eV) from the best of those, at the k-point (¼, ¼, ¼), with Γ too for the band edges. Spin–orbit coupling and zero-point motion are left out. Charged cells have Kumagai and Oba's correction, and vertical levels that of Gake et al., both in our own code, with the film's dielectric constants from perturbation theory in r²SCAN, at Γ in one to three of its cells.", "known_error": "In our tests, mostly on vacancies, H and main-group guests in oxides and nitrides, a site's thermodynamic level in HSE06 moved by 0.05 eV in VASP at the same structures (root mean square), by 0.2 in a cell four times as large, and by 0.2 with 60% more starts, which moved a mean of six sites by 0.1. Most hardly moved, and a few by 1 eV or more. Those starts moved HSE06's vertical levels by 0.4 eV, and formation energies in both HSE06 and r²SCAN by 0.2, apart from two sites in Si₃N₄. Where we compared them, HSE06's gaps of such cells lay from about 1.5 eV under measured ones (SiO₂ and AlN) to about 1 over (Nb₂O₅), so whether a level near an edge is in a real film's gap isn't settled.", "check_against_measurements": "In HSE06, eleven vertical levels in amorphous oxides were 0.9 eV from measured absorption, photoemission and detrapping energies (root mean square), which misses our bar of 0.6, though an absorption also has the attraction that these leave out. The error in a change was 1.2 eV, against 2.1 for predicting none. HSE06's thermodynamic levels in two silicate glasses failed against redox potentials in melts: under 80% of pairs were in order, and changes were worse than predicting none. A melt compensates each charge and these cells don't, and the errors follow the defect's charge, by about 1 eV for each unit.", "definitions": "A level is the Fermi level at which two relaxed charges are equal in energy, whatever barrier lies between them. A vertical level keeps the atoms of its first charge, and has no attraction between electron and hole. Each method's edges are its own highest filled and lowest empty levels of the same cell with nothing added. They can be tail states, and they and the film's own traps can lie on the miscoordinated atoms that a fast quench leaves. U is the level at which a charge gains an electron less that at which it loses one. It is given only at sites where every carrier is on or beside the defect, and the spin on the Re changes in both steps with no bond between anions made or broken, so its mean needn't be the difference of the mean levels. A carrier counts as spread if under about half of it lies in a sphere of 15 atoms' volume. So small a cell can't hold a shallow, hydrogen-like state. A state with no unpaired electron is spin-restricted. Each method has its own state of each charge, which is the lowest that it found, except that one with a spread carrier has to be 0.7 eV lower to count, and one with a carrier trapped elsewhere 0.5 eV. Charges that weren't tried can be lower, as the film itself can trap further carriers. A bond is any contact within 0.45 Å of the covalent radii's sum that no third atom bridges at over 80°. Formation energies have the Fermi level at the method's own valence edge, and exchange atoms with hcp Re and tetragonal In. They leave out what the glass itself gained, where undoing the defect shows a gain. If the Re held all the change, its formal valence would be the charge plus 3. An atom's spin or share is that in its Voronoi cell.", "charges_tried": ["+3", "+2", "+1", "0", "−1"], "charges_left_out_as_too_large_for_the_cell": ["+4"], "site": "1 of 6", "place_angstrom": [5.55, 2.37, 5.08], "bonds_of_the_In_that_was_there_in_r2scan": "O at 2.07, O at 2.09, O at 2.12, O at 2.13, O at 2.27 Å", "the_host_cells_atoms_by_number_of_bonds_in_r2scan": {"Ga": {"4": 6, "5": 8, "6": 1}, "In": {"5": 6, "6": 9}, "O": {"2": 1, "3": 20, "4": 38, "5": 1}, "Zn": {"4": 11, "5": 3, "6": 1}}, "structure_before_relaxing_made_from_the_r2scan_host": {"lattice_angstrom": [[10.942, -0.154, -0.306], [-0.154, 10.827, 0.158], [-0.302, 0.157, 10.75]], "positions_angstrom": {"Ga1": [3.92, 10.62, 8.98], "Ga2": [4.67, 2.75, 1.48], "Ga3": [8.18, 0.43, 5.32], "Ga4": [5.01, 9.77, 6.33], "Ga5": [0.41, 10.18, 9.8], "Ga6": [4.98, 7.7, 8.51], "Ga7": [7.88, 6.59, 10.1], "Ga8": [2.89, 10.76, 1.01], "Ga9": [5.82, 5.01, 3.67], "Ga10": [0.45, 5.38, 10.34], "Ga11": [8.26, 3.6, 6.56], "Ga12": [8.92, 6.56, 2.73], "Ga13": [6.26, 7.88, 3.9], "Ga14": [7.44, 6.81, 6.64], "Ga15": [8.37, 9.06, 1.46], "In16": [-0.2, 1.94, 5.29], "In17": [5.66, 10.84, 2.97], "In18": [5.35, 5.43, 0.11], "In19": [1.69, 7.91, 7.05], "In20": [1.86, 0.28, 6.72], "In21": [2.35, 1.67, 3.27], "In22": [3.07, 6.03, 2.58], "In23": [0.12, 4.09, 2.6], "In24": [2.75, 7.51, -0.29], "In25": [2.45, 4.02, 5.53], "In26": [0.57, 8.9, 2.4], "In27": [7.82, 9.44, 8.82], "In28": [8.68, 3.73, 10.2], "In29": [10.15, 1.23, 0.97], "O30": [9.84, 9.07, 9.24], "O31": [10.08, 5.34, 3.38], "O32": [4.79, 6.64, 4.02], "O33": [7.09, 9.92, 10.76], "O34": [3.82, 6.34, 9.24], "O35": [3.52, 3.52, 7.54], "O36": [9.29, 3.31, 8.1], "O37": [1.39, 9.42, 11.23], "O38": [9.79, 8.13, 3.26], "O39": [4.58, 4.26, 5.17], "O40": [9.6, 5.67, 9.81], "O41": [1.33, 4.12, 9.21], "O42": [6.87, 3.57, 4.03], "O43": [8.33, 0.29, 7.45], "O44": [0.33, 1.56, 7.42], "O45": [2.93, 1.9, 1.26], "O46": [1.66, 6.07, 0.93], "O47": [4.3, 7.04, 1.15], "O48": [4.81, 9.42, 4.46], "O49": [6.53, 3.07, 7.01], "O50": [3.78, 11.0, 7.17], "O51": [2.11, 4.25, 3.4], "O52": [8.77, 2.26, 5.42], "O53": [2.21, -0.34, 2.62], "O54": [9.93, 10.03, 1.48], "O55": [2.04, 1.89, 5.3], "O56": [8.43, 5.36, 6.09], "O57": [6.29, 0.52, 5.81], "O58": [7.02, 4.96, 10.36], "O59": [2.82, 0.84, 9.75], "O60": [5.72, 6.28, 7.21], "O61": [6.14, 7.41, 10.08], "O62": [4.22, 3.69, 10.53], "O63": [6.76, 8.94, 2.45], "O64": [2.45, 5.96, 6.43], "O65": [1.06, 6.87, 9.0], "O66": [7.18, 8.17, 5.47], "O67": [4.83, 4.52, 2.15], "O68": [5.95, 9.24, 7.88], "O69": [6.26, 1.79, 1.43], "O70": [7.18, 6.3, 3.23], "O71": [4.48, 1.68, 3.42], "O72": [1.47, 9.47, 5.53], "O73": [0.13, 1.08, 10.25], "O74": [8.47, 7.42, 11.72], "O75": [7.66, 0.65, 3.5], "O76": [-0.36, 7.47, 6.56], "O77": [9.75, 10.63, 5.23], "O78": [3.97, 8.96, 9.68], "O79": [1.44, 9.65, 8.36], "O80": [11.18, 1.84, 2.84], "O81": [5.44, 1.08, 9.13], "O82": [4.58, 10.18, 1.33], "O83": [0.31, 4.06, 5.92], "O84": [2.0, 7.68, 3.3], "O85": [8.15, 7.33, 8.29], "O86": [9.11, 3.06, 1.6], "O87": [3.84, 8.24, 6.88], "O88": [8.72, 1.49, -0.64], "O89": [0.32, 3.55, 0.58], "Zn90": [0.23, 3.51, 7.78], "Zn91": [1.79, 2.4, -0.31], "Zn92": [9.68, 1.3, 8.42], "Zn93": [5.19, 4.44, 7.19], "Zn94": [7.72, 2.47, 2.73], "Zn95": [6.65, 0.99, 10.67], "Zn96": [2.66, 5.19, 8.29], "Zn97": [6.65, 1.21, 7.69], "Zn98": [10.31, 8.85, 5.02], "Zn99": [5.57, 8.6, 0.63], "Zn100": [10.29, 5.62, 5.32], "Zn101": [4.0, 2.49, 9.1], "Zn102": [2.89, 9.17, 4.14], "Zn103": [4.2, 6.64, 5.83], "Zn104": [10.15, 7.34, 8.29], "Re105": [5.55, 2.37, 5.08]}}, "gap_in_hse06_ev": 2.77, "gap_in_r2scan_ev": 1.57, "levels": [{"charges": "+3/+2", "above_valence_edge_in_hse06_ev": 1.48, "below_conduction_edge_in_hse06_ev": 1.29, "above_valence_edge_in_r2scan_ev": 0.69}, {"charges": "+2/+1", "above_valence_edge_in_hse06_ev": 2.19, "below_conduction_edge_in_hse06_ev": 0.58, "above_valence_edge_in_r2scan_ev": 1.34}, {"charges": "+1/0", "above_valence_edge_in_hse06_ev": 3.35, "below_conduction_edge_in_hse06_ev": -0.58, "notes_on_hse06": ["Here it lies above the conduction edge, so charge 0 is at best metastable."]}, {"charges": "0/−1", "above_valence_edge_in_hse06_ev": null, "below_conduction_edge_in_hse06_ev": null, "notes_on_hse06": ["Here there is no value, as a carrier is spread over the cell at charge −1."]}], "vertical_levels": [{"from_charge": "+3", "to_charge": "+2", "above_valence_edge_in_hse06_ev": 2.55, "below_conduction_edge_in_hse06_ev": 0.22}, {"from_charge": "+2", "to_charge": "+3", "above_valence_edge_in_hse06_ev": 0.18, "below_conduction_edge_in_hse06_ev": 2.59}, {"from_charge": "+1", "to_charge": "+2", "above_valence_edge_in_hse06_ev": 0.86, "below_conduction_edge_in_hse06_ev": 1.91}, {"from_charge": "0", "to_charge": "+1", "above_valence_edge_in_hse06_ev": 2.62, "below_conduction_edge_in_hse06_ev": 0.15}], "u_by_charge_in_hse06_ev": {"+2": 0.7, "+1": 1.16}, "states_in_hse06": [{"charge": "+3", "unpaired_electrons": 1, "carriers": "on or beside the defect", "lowest_of_the_charges_tried_at_fermi_levels": "below 1.48 eV", "formation_energy_in_r2scan_ev": -1.56, "correction_included_in_hse06_ev": 1.38, "bonds_of_the_added_Re": "O at 1.74, O at 1.82, O at 1.84, O at 1.89, O at 2.19, O at 2.20 Å", "atoms_with_most_spin": [{"atom": "Re105", "spin": 0.7}], "unpaired_electrons_tried_in_either_method": [1, 3], "starts": {"HSE06": 1, "r²SCAN": 14}, "largest_force_ev_per_angstrom": 0.048, "relaxed_positions_of_atoms_that_moved_over_0.15_angstrom": {"Ga2": [4.78, 2.76, 1.28], "Ga3": [8.35, 0.54, 5.45], "Ga4": [4.74, 9.73, 6.42], "Ga9": [6.0, 5.13, 3.38], "Ga12": [9.09, 6.6, 2.61], "Ga13": [6.46, 7.86, 3.92], "In20": [1.71, 0.22, 6.73], "O30": [9.72, 9.21, 9.15], "O32": [4.98, 6.55, 4.06], "O39": [4.58, 3.83, 5.2], "O43": [8.13, 0.35, 7.31], "O45": [3.07, 1.95, 1.31], "O49": [6.6, 3.14, 6.78], "O50": [3.55, 10.87, 7.3], "O52": [8.87, 2.37, 5.34], "O57": [5.55, 1.02, 6.03], "O62": [4.38, 3.67, 10.38], "O63": [6.88, 9.07, 2.56], "O66": [7.33, 8.16, 5.47], "O69": [6.27, 1.68, 1.53], "O70": [7.33, 6.35, 3.09], "O71": [4.58, 1.68, 3.63], "O75": [7.1, 0.98, 4.09], "O77": [9.75, 10.69, 5.03], "Zn97": [6.59, 1.43, 7.79], "Re105": [5.65, 2.38, 4.95]}}, {"charge": "+2", "unpaired_electrons": 2, "carriers": "on or beside the defect", "lowest_of_the_charges_tried_at_fermi_levels": "above 1.48 eV and below 2.19 eV", "formation_energy_in_r2scan_ev": -0.87, "correction_included_in_hse06_ev": 0.66, "bonds_of_the_added_Re": "O at 1.86, O at 1.91, O at 1.91, O at 1.93, O at 2.16, O at 2.21 Å", "atoms_with_most_spin": [{"atom": "Re105", "spin": 1.44}, {"atom": "O71", "spin": 0.12, "from_the_added_atom_angstrom": 1.9, "bonds": "Re at 1.86, In at 2.21, In at 2.22 Å"}], "other_minima": [{"uncorrected_energy_over_this_in_hse06_ev": 0.26, "unpaired_electrons": 2}], "unpaired_electrons_tried_in_either_method": [0, 2], "starts": {"HSE06": 2, "r²SCAN": 14}, "largest_force_ev_per_angstrom": 0.008, "relaxed_positions_of_atoms_that_moved_over_0.15_angstrom": {"Ga2": [4.72, 2.8, 1.26], "Ga3": [8.18, 0.51, 5.51], "Ga9": [5.9, 5.06, 3.52], "O39": [4.6, 3.8, 5.09], "O49": [6.58, 3.07, 6.79], "O57": [6.1, 0.7, 5.97], "O62": [4.28, 3.73, 10.38], "O63": [6.85, 9.03, 2.54], "O71": [4.53, 1.52, 3.72], "O75": [7.17, 1.01, 3.9], "O77": [9.61, 10.65, 5.09], "Zn97": [6.6, 1.35, 7.8], "Re105": [5.74, 2.27, 4.91]}}, {"charge": "+1", "unpaired_electrons": 3, "carriers": "on or beside the defect", "lowest_of_the_charges_tried_at_fermi_levels": "above 2.19 eV", "formation_energy_in_r2scan_ev": 0.48, "correction_included_in_hse06_ev": 0.2, "bonds_of_the_added_Re": "O at 1.91, O at 1.93, O at 2.00, O at 2.02, O at 2.13 Å", "atoms_with_most_spin": [{"atom": "Re105", "spin": 2.25}, {"atom": "O71", "spin": 0.17, "from_the_added_atom_angstrom": 1.9, "bonds": "Re at 1.93, In at 2.17, In at 2.21 Å"}, {"atom": "O42", "spin": 0.12, "from_the_added_atom_angstrom": 1.9, "bonds": "Ga at 1.89, Re at 1.91, Zn at 1.97 Å"}, {"atom": "O39", "spin": 0.12, "from_the_added_atom_angstrom": 2.0, "bonds": "Re at 2.00, Ga at 2.06, Zn at 2.19, In at 2.20 Å"}], "other_minima": [{"uncorrected_energy_over_this_in_hse06_ev": 0.25, "unpaired_electrons": 3}, {"uncorrected_energy_over_this_in_hse06_ev": 0.44, "unpaired_electrons": 1}], "unpaired_electrons_tried_in_either_method": [1, 3], "starts": {"HSE06": 3, "r²SCAN": 15}, "largest_force_ev_per_angstrom": 0.024, "relaxed_positions_of_atoms_that_moved_over_0.15_angstrom": {"Ga2": [4.7, 2.8, 1.3], "O38": [9.66, 8.12, 3.15], "O39": [4.56, 4.12, 5.07], "O42": [6.68, 3.39, 4.1], "O66": [7.52, 8.07, 5.34], "O71": [4.5, 1.48, 3.76], "O72": [1.65, 9.55, 5.51], "Zn98": [9.6, 8.68, 5.04]}}, {"charge": "0", "unpaired_electrons": 2, "carriers": "on or beside the defect", "bonds_of_the_added_Re": "O at 1.94, O at 1.96, O at 2.07, O at 2.09, O at 2.15 Å", "atoms_with_most_spin": [{"atom": "Re105", "spin": 1.63}, {"atom": "O71", "spin": 0.15, "from_the_added_atom_angstrom": 1.9, "bonds": "Re at 1.94, In at 2.13, In at 2.18 Å"}], "other_minima": [{"uncorrected_energy_over_this_in_hse06_ev": -0.05, "unpaired_electrons": 2, "carriers": "some away from the defect"}, {"uncorrected_energy_over_this_in_hse06_ev": -0.02, "unpaired_electrons": 4, "carriers": "some away from the defect"}, {"uncorrected_energy_over_this_in_hse06_ev": 0.22, "unpaired_electrons": 4}, {"uncorrected_energy_over_this_in_hse06_ev": 0.81, "unpaired_electrons": 0}], "unpaired_electrons_tried_in_either_method": [0, 2, 4], "starts": {"HSE06": 5, "r²SCAN": 12}, "largest_force_ev_per_angstrom": 0.022, "relaxed_positions_of_atoms_that_moved_over_0.15_angstrom": {"Ga2": [4.68, 2.82, 1.31], "O38": [9.64, 8.13, 3.16], "O42": [6.66, 3.42, 4.12], "O66": [7.5, 8.05, 5.34], "O68": [6.04, 9.17, 7.77], "O71": [4.47, 1.45, 3.73], "O72": [1.66, 9.55, 5.52], "O75": [7.75, 0.56, 3.38], "Zn98": [9.57, 8.67, 5.06], "Re105": [5.45, 2.3, 5.17]}}, {"charge": "−1", "unpaired_electrons": 3, "carriers": "some spread over the cell", "bonds_of_the_added_Re": "O at 1.91, O at 1.93, O at 2.00, O at 2.02, O at 2.13 Å", "atoms_with_most_spin": [{"atom": "Re105", "spin": 2.24}, {"atom": "O71", "spin": 0.17, "from_the_added_atom_angstrom": 1.9, "bonds": "Re at 1.93, In at 2.18, In at 2.21 Å"}, {"atom": "O42", "spin": 0.12, "from_the_added_atom_angstrom": 1.9, "bonds": "Ga at 1.89, Re at 1.91, Zn at 1.96 Å"}, {"atom": "O39", "spin": 0.11, "from_the_added_atom_angstrom": 2.0, "bonds": "Re at 2.00, Ga at 2.03, Zn at 2.19, In at 2.22 Å"}], "other_minima": [{"uncorrected_energy_over_this_in_hse06_ev": 0.1, "unpaired_electrons": 1}, {"uncorrected_energy_over_this_in_hse06_ev": 0.33, "unpaired_electrons": 5}], "unpaired_electrons_tried_in_either_method": [1, 3, 5], "starts": {"HSE06": 6, "r²SCAN": 16}, "largest_force_ev_per_angstrom": 0.02, "relaxed_positions_of_atoms_that_moved_over_0.15_angstrom": {"Ga2": [4.71, 2.8, 1.3], "O38": [9.61, 8.12, 3.16], "O39": [4.58, 4.13, 5.08], "O42": [6.68, 3.37, 4.11], "O66": [7.5, 8.07, 5.34], "O70": [7.17, 6.15, 3.23], "O71": [4.5, 1.48, 3.76], "O72": [1.63, 9.54, 5.52], "Zn98": [9.58, 8.67, 5.04]}}]}